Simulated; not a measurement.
{"formula": "Ba3Mg4Au4", "space_group": "I-43m", "property": "Bader charges", "method": {"name": "r²SCAN, with Bader's analysis of the density", "program": "our DFT code", "known_error": "In our tests on over 100 crystals, our DFT code's and VASP's mean charges of an element differed by 0.01 e in the median, and by about 0.3 e at most, in perchlorates, where our DFT code's match a calculation with all the electrons."}, "notes": ["A Bader charge is not an oxidation state: in a salt it's usually smaller, and in an alloy it also counts how the atoms share the space.", "Our own script averages the atoms' charges, and gives any maximum of the density on a bond between two like atoms of a non-metal or metalloid to those atoms.", "Electrons between the atoms, as in an electride, count as an atom's unless the density has a maximum there.", "The values leave out spin–orbit coupling."], "structure": {"cell": {"a": 8.535}, "sites": [["Ba", "6b", 0, 0.5, 0.5], ["Mg", "8c", 0.1309, 0.1309, 0.1309], ["Au", "8c", 0.3134, 0.3134, 0.3134]], "relaxed_in": "r²SCAN", "starting_structure": "a calculated one from the Alexandria database"}, "values": {"mean_charges_e": {"Ba": 1.22, "Mg": 1.41, "Au": -2.32}, "mean_basin_volumes_Å3": {"Ba": 30.9, "Mg": 8.1, "Au": 46.5}}, "ground_state": {"method": "r²SCAN", "program": "our DFT code", "energy_above_hull_meV_per_atom": 47, "magnetic_order": "none"}, "notes_on_the_results": {"notes": ["The remaining notes are on the crystal's structure and ground state.", "Another structure of this formula, one from Alexandria in space group Immm, lies 43 meV per atom below the crystal."]}, "run_times": {"this_property": ["Our DFT code, r²SCAN single point with Bader charges (11 atoms, 7×7×7 k-mesh): 20 s on 4 vCPUs (AMD EPYC)."]}}